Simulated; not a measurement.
{"formula": "Mo2O4(P2O7)", "space_group": "Pnma", "property": "point defect", "of": {"defect": "interstitial Li"}, "method": {"name": "r²SCAN supercell at one k-point, searched from several starting structures in PBEsol, corrected for its size, and set against HSE06's band edges", "program": "VASP 6.6.1, with our DFT code for the band edges and the permittivity, and pydefect 0.10.1 for the correction"}, "notes": ["Charges from +1 to −3 were calculated, in a supercell of 120 atoms whose images lie 12.4 Å apart. There, at one mean-value k-point, away from Γ, VASP relaxed 13 defect structures with PBEsol, and then, with r²SCAN, the best at each charge that the defect held. A relaxation stops, often at its first step in the second functional, once it is predicted to gain under 4 meV more in the first or 8 meV in the second, and that gain is counted. One that runs out of steps may have up to 50 meV left. The size correction (after Kumagai and Oba) uses a static permittivity of 5.9 to 10.5 by axis.", "Only its likeliest places were calculated, so a lower one may have been missed. Only the nearest neighbours are listed, so longer bonds may be left out. In such a compound of Mo, HSE06's gap may be too wide as well as too narrow, and the levels' depths err with it. The edges' error also passes into the formation energies of charged states, and of those with a shallow or localised carrier.", "The remaining notes are on the crystal's structure and ground state.", "A real form can lie above another if it is made at high pressure or temperature. DFT can also misrank two forms, as r²SCAN puts rutile above anatase, and hcp Co above bcc.", "In a wide-gap oxide of Ti, V, Nb, Ta, Mo or W, the gap in r²SCAN is typically 0 to 15% below the measured edge of absorption, by our tests."], "caution": "Some of these results are doubtful; see the notes after them.", "structure": {"cell": {"a": 12.681, "b": 6.315, "c": 10.621}, "sites": [["Mo", "4c", -0.0005, 0.25, 0.2231], ["Mo", "4c", 0.2498, 0.25, 0.4778], ["P", "4c", 0.0306, 0.25, 0.6883], ["P", "4c", 0.3436, 0.25, 0.9861], ["O", "4c", 0.046, 0.25, 0.0758], ["O", "4c", 0.107, 0.25, 0.5806], ["O", "4c", 0.112, 0.25, 0.3145], ["O", "4c", 0.3299, 0.25, 0.6019], ["O", "4c", 0.3363, 0.25, 0.3516], ["O", "4c", 0.4101, 0.25, 0.1006], ["O", "4c", 0.414, 0.25, 0.8633], ["O", "8d", 0.037, 0.0547, 0.7719], ["O", "8d", 0.2265, 0.5558, 0.4703]], "relaxed_in": "r²SCAN", "starting_structure": "a measured one from the Crystallography Open Database"}, "values": {"host_band_gap_eV": 4.22, "stable_charges": [1, 0], "further_charges_may_be_stable": true, "transition_levels": [{"charges": "+1/0", "above_valence_band_eV": 3.01, "below_conduction_band_eV": 1.21, "kind": "electron localised at the defect"}], "formation_energy_with_fermi_level_at_valence_band_top_eV": {"+1": -2.23, "0": 0.78}, "formation_energy_with_fermi_level_in_mid_gap_eV": -0.12, "growth_for_these_energies": {"favours_the_defect": "most", "chemical_potentials_from_elements_at_0_K_eV": {"Li": -3.92}, "in_equilibrium_with": ["solid Mo₃O₆(P₂O₇) (structure by analogy)", "solid LiMo₈O₁₂(PO₄)₈ from the Materials Project", "solid Mo₂O₂(PO₄)(P₂O₇) from the Materials Project"]}, "unpaired_electrons": {"+1": 0, "0": 1}, "capture_of_a_carrier": {"charge_before": 0, "captures": "hole", "zero_phonon_line_eV": 3.01, "relaxation_energy_eV": 0.95, "mean_phonon_energy_meV": 94, "huang_rhys_factor": null, "classical_barrier_to_nonradiative_capture_eV": 1.12, "emission_peak_if_radiative_eV": 2.06, "emission_width_at_300_K_eV": 0.72}}, "ground_state": {"method": "r²SCAN", "program": "our DFT code", "energy_above_hull_meV_per_atom": 17, "magnetic_order": "none"}, "notes_on_the_results": {"notes": ["Aligned by the mean electrostatic potential, HSE06's valence-band top lies 0.76 eV below r²SCAN's, and its conduction-band bottom 0.35 eV above r²SCAN's, whose gap is 3.10 eV with the supercell's settings. Unless it is said below, a deep level stays put while those edges move, so its depth changes by that edge's shift.", "At the level (+1/0) the electron is localised on a single Mo (one with 6 O neighbours). Its energy is taken from the orbital that it fills, in the distorted cell with that orbital empty, since r²SCAN would spread it out, and moves with the conduction-band bottom from r²SCAN to HSE06. It isn't known whether the defect can turn negative, since no starting structure put a second electron into the first one's distortion.", "At a charge of +1, it has 4 O at 1.82 to 2.05 Å. At a charge of 0 the defect has the localised electron. 64% of its orbital is on one Mo, with 8% on one O and 8% on another Mo nearby. The first Mo's 6 bonds to O, of 1.66 to 2.44 Å, change by between −0.01 and +0.12 Å.", "From its element at 0 K, whatever else that would form, it costs 3.91 eV less.", "At a charge of 0 the defect can capture a hole from the valence-band top, which frees 3.01 eV. The atoms then move, by 3.2 amu^½ Å in mass-weighted distance, and give 0.95 eV to phonons, so the emission peaks at 2.06 eV. Of that relaxation, 0.26 eV is the correction for the cell's size, mostly for the ions' polarisation beyond it. The motion and its forces are only those within the cell. By the forces that set off that motion, the phonons' mean energy is 94 meV, and so the Huang–Rhys factor is 10. That makes the band 0.71 eV wide at half its height in the cold, and 0.72 eV at 300 K. The two states' parabolas cross 1.1 eV up, which is the classical barrier to capture without light. Any error in HSE06's gap passes into these energies. Stiff modes rule the phonons' mean energy, and far softer ones the atoms' motion, so that Huang–Rhys factor can't be trusted. The hole is taken from its band's edge, though by this method it first traps itself in this crystal, by 0.82 eV, which would lower the zero-phonon line by as much. In our tests in GaN, this method's emission peaks were 0.15 to 0.9 eV too low.", "By this method an electron also traps itself in the perfect crystal, by 0.78 eV, so no more than the rest of its depth binds it to the defect.", "O₂ is taken as no richer than at 1000 K and 1 bar, and all else is at 0 K. With the Fermi level less than 2.23 eV above the valence-band top its energy is below zero, so it would form until it had pushed the Fermi level back.", "The remaining notes are on the crystal's structure and ground state.", "The crystal lies 17 meV per atom above another structure of this formula, one built by analogy with a form of W₂P₂O₁₁, in space group Pnma too but with its atoms arranged differently."], "on_the_method": {"known_error": "This sort of defect wasn't checked systematically, but donors' levels deeper than 0.1 eV were 0.4 eV from measured ones on average, and anion vacancies' 0.6 eV; formation energies were 0.5 eV off for Schottky and Frenkel pairs, nearly all in halides, and a like calculation of neutral oxygen vacancies was 0.8 eV off."}}, "run_times": {"this_property": ["Our DFT code, r²SCAN single point (60 atoms, 12 k-points): 30 s on 4 vCPUs (AMD EPYC).", "Our DFT code, HSE06 single point with band energies (60 atoms, 12 k-points, bands at 2 k-points): 5.6 min on 32 vCPUs (AMD EPYC).", "Our DFT code, r²SCAN single point with band energies (60 atoms, 45 k-points, bands at 4 k-points): 19 s on 16 vCPUs (AMD EPYC).", "Our DFT code, r²SCAN DFPT Γ-point phonons, permittivity and Born charges with their ground state (60 atoms, 12 k-points, further k-points of its own for the field's response): 3.7 min on 16 vCPUs (AMD EPYC).", "pydefect, finite-size charge corrections, 24 runs: 2 to 5 s each on 4 vCPUs (AMD EPYC), summing to 73 s.", "Its runs, timed or not, include those on the perfect crystal, and any on an element, but not those behind its hull of competing phases."]}}